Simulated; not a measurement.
{"molecule": "PMe2(NEtMe)", "what": "The cross section and rate for the ionisation of (ethylmethylamino)dimethylphosphine by electrons, with its polarisability, in the gas", "formula": "C5H14NP", "ligands": {"Me": "methyl", "NEtMe": "ethylmethylamido"}, "about": "Each species is calculated as one molecule in vacuum, in its lowest form found. Molecules are chosen to fill series, and some have never been made.", "series": ["The ions of MMe2(NEtMe), in the gas", "The ions of P(NEtMe)X2, in the gas", "The ions of PMe2X, in the gas"], "method": {"structure": "The lowest form found of the neutral, a singlet, from starts that the learned potential OrbMol-v2 proposed. It was relaxed in ωB97X-D3(BJ), in PySCF.", "cross_section": "The binary-encounter-Bethe (BEB) model of Kim and Rudd (Phys. Rev. A 50, 3954), a formula with no fitted constant, on the binding and kinetic energies of Hartree–Fock orbitals from PySCF 2.15.1. Those are in def2-TZVP. The level with the largest share (94%) of the orbital that ωB97X-D3(BJ)'s ion lacks is moved to ωB97M-V's vertical ionisation energy, as is any that lies above that, and the others keep Hartree–Fock's energies, which are often too deep. The rates depend strongly on those levels, so they're rougher than the peak. It's the total over all the ions that a collision gives, but leaves out excitation followed by autoionisation. Orbitals of like energies are listed together. Atoms beyond Ne have that basis uncontracted, and SBKJC core potentials, after Huo and Kim (Chem. Phys. Lett. 319, 576). Ionisation from those cores is left out.", "on_G₀W₀'s_levels": "The same sum, on ωB97X-D3(BJ)'s orbitals in that basis, with their binding energies from PySCF's G₀W₀ (density-fitted, by analytic continuation), and with no level moved. Each estimates a band of the photoelectron spectrum, without spin–orbit coupling, though beyond about 20 eV a real band often breaks up into satellites. Levels that DFT puts deeper than 40 eV only keep DFT's energies, and are marked so. A level's make-up is Löwdin's, in the free atoms' orbitals.", "dipole_and_polarisability": "ωB97M-V without its VV10 term, in PySCF, with all electrons in x2c-TZVPPall and diffuse functions. The polarisability is the electronic part alone, from the dipole in small static fields."}, "checks_against_measurements": ["On 13 measured peak cross sections of main-group molecules (etchants, CO2 and halides of Si, Ga, Ge and Sn), BEB on Hartree–Fock's levels is off by a mean of 1.54 Å² (20.6%), and it misses the limits that were set beforehand (20% in values, 50% in their differences, and 85% of those with the right sign). Its mean signed error is -9.8%, and its largest is 3.71 Å². Its differences between related molecules are 38% off, and 10 of the 11 that are clearly not zero have the right sign. On those 13, BEB on G₀W₀'s levels is off by 22.7%, and misses the limits too. On 7 more (alcohols, oxides of nitrogen and C2H2), which are too few to judge, the two are off by 12.5% and 20.6%, or 16.1% and 19.5% with a rough value for SiMe4.", "The rates, and the cross sections away from the peak, aren't checked.", "On 240 measured photoelectron bands up to 20 eV, of 50 small closed-shell molecules with no metal (matched in order), G₀W₀ is off by a mean of 0.24 eV (1.6%) and at most 1.0 eV, which passes the limit of 3% that was set beforehand. On 58 measured first bands of closed shells, many with heavy atoms, G₀W₀ is off by a mean of 0.15 eV (1.3%) and at most 0.5 eV, which passes the limit of 3% that was set beforehand. Radicals' aren't checked.", "On 16 measured polarisabilities (of hydrides, halides, three metallocenes and OsO4), ωB97M-V is off by a mean of 0.31 Å³ (3.6%), which passes the limit of 6% that was set beforehand, as do its trends. It had no case like this one, so this counts as unchecked."], "vertical_ionisation_energy_eV": {"ωB97M-V": 8.14, "PBE0-D3(BJ)": 7.94, "r²SCAN-D4": 7.81, "B2GP-PLYP-D3(BJ)": 8.12, "CCSD(T)": 8.21}, "Hartree–Fock_orbitals_[binding_eV,kinetic_eV,electrons]": [[8.9, 21.3, 2], [9.5, 43.8, 2, "moved to the ionisation energy"], [12.6, 30.0, 2], [12.8, 32.2, 2], [13.3, 33.3, 2], [14.0, 30.8, 2], [14.7, 27.7, 6], [15.1, 26.2, 2], [15.5, 29.7, 2], [15.7, 25.2, 2], [16.5, 27.8, 2], [17.1, 23.6, 2], [17.2, 28.3, 2], [19.4, 29.1, 2], [22.4, 34.0, 2], [25.0, 34.9, 4], [26.8, 31.8, 2], [27.5, 33.0, 2], [32.9, 44.4, 2], [305.5, 435.9, 10], [422.9, 601.8, 2]], "BEB_cross_section_Å²": {"10 eV": 0.574, "12 eV": 1.36, "15 eV": 2.89, "20 eV": 7.16, "30 eV": 13.5, "50 eV": 18.8, "70 eV": 19.8, "100 eV": 19.2, "200 eV": 15.0, "500 eV": 8.73, "1000 eV": 5.27}, "its_peak": {"eV": 72, "Å²": 19.8}, "BEB_rate_coefficient_for_Maxwellian_electrons_m³_per_s": {"kT = 2 eV": {"value": 7.2e-16, "with_the_methods'_highest_and_lowest_ionisation_energies": [7.1e-16, 8.1e-16]}, "kT = 3 eV": {"value": 4.8e-15, "with_the_methods'_highest_and_lowest_ionisation_energies": [4.7e-15, 5.1e-15]}, "kT = 5 eV": {"value": 2.8e-14, "with_the_methods'_highest_and_lowest_ionisation_energies": [2.7e-14, 2.9e-14]}, "kT = 10 eV": {"value": 1.4e-13, "with_the_methods'_highest_and_lowest_ionisation_energies": [1.4e-13, 1.4e-13]}}, "on_G₀W₀'s_levels": {"G₀W₀_levels_[binding_eV,kinetic_eV,electrons,make-up]": [[8.5, 30.3, 2, "41% P 3p, 25% N 2p"], [8.5, 37.1, 2, "41% N 2p, 23% P 3p"], [11.8, 31.3, 2, "51% C 2p, 22% H 1s"], [12.0, 31.7, 2, "50% C 2p, 31% H 1s"], [12.5, 34.1, 2, "47% C 2p, 32% H 1s"], [13.2, 31.5, 2, "62% C 2p, 29% H 1s"], [13.8, 28.4, 6, "59% C 2p, 35% H 1s"], [14.1, 26.7, 2, "58% C 2p, 34% H 1s"], [14.5, 30.2, 2, "56% C 2p, 26% H 1s"], [14.7, 25.5, 2, "58% C 2p, 31% H 1s"], [15.2, 27.7, 2, "54% C 2p, 23% H 1s"], [15.9, 24.0, 2, "54% C 2p, 22% H 1s"], [15.9, 28.9, 2, "53% C 2p, 21% H 1s"], [17.6, 30.6, 2, "38% C 2p, 22% H 1s"], [20.0, 34.5, 2, "28% H 1s, 27% C 2s"], [22.1, 35.8, 4, "44% C 2s, 34% H 1s"], [23.4, 33.7, 2, "48% C 2s, 28% H 1s"], [24.0, 32.2, 2, "49% C 2s, 25% H 1s"], [28.0, 44.6, 2, "43% N 2s, 23% C 2s"], [279.6, 435.5, 10, "99% C 1s", "DFT's"], [391.8, 601.4, 2, "100% N 1s", "DFT's"]], "BEB_cross_section_Å²": {"10 eV": 0.561, "12 eV": 1.33, "15 eV": 3.42, "20 eV": 8.4, "30 eV": 15.5, "50 eV": 21.0, "70 eV": 21.9, "100 eV": 21.1, "200 eV": 16.4, "500 eV": 9.47, "1000 eV": 5.7}, "its_peak": {"eV": 70, "Å²": 21.9}, "BEB_rate_coefficient_for_Maxwellian_electrons_m³_per_s": {"kT = 2 eV": 7.7e-16, "kT = 3 eV": 5.3e-15, "kT = 5 eV": 3.2e-14, "kT = 10 eV": 1.6e-13}, "agreement": "Its first level, at 8.53 eV, is 5% above ωB97M-V's vertical ionisation energy. Its peak is 11% above that on Hartree–Fock's levels, and its rate at kT = 3 eV is 11% above theirs."}, "in_ωB97M-V": {"dipole_moment_D": 1.29, "mean_polarisability_Å³": 14.9}, "atoms_in_ωB97X-D3(BJ)_Å": "P 0.000 0.000 0.000; C -1.173 1.212 0.725; H -0.797 1.510 1.716; H -1.297 2.121 0.116; H -2.153 0.732 0.859; C 1.423 1.139 -0.275; H 1.144 2.055 -0.819; H 1.837 1.429 0.704; H 2.214 0.617 -0.835; C 0.865 -1.824 -2.799; C -0.485 -1.582 -2.123; N -0.655 -0.250 -1.550; C -0.781 0.824 -2.516; H 1.042 -1.116 -3.623; H 0.915 -2.843 -3.217; H 1.686 -1.716 -2.072; H -1.302 -1.749 -2.849; H -0.625 -2.313 -1.312; H -1.550 0.566 -3.264; H 0.158 1.045 -3.060; H -1.104 1.749 -2.019", "run_times": ["ωB97X-D3(BJ) relaxations of a neutral species, with its vibrations, and its single points in four functionals and with spin–orbit coupling, and its ions at that structure, its Hartree–Fock orbitals and its dipole in small fields, in PySCF (21 atoms): 562 s on 8 vCPUs (AMD EPYC).", "ωB97X-D3(BJ) single points of a neutral and its cation, with the neutral's Hartree–Fock orbitals and G0W0 levels, in PySCF (21 atoms): 125 s on 8 vCPUs (Intel Xeon)."]}